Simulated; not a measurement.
{"formula": "SrCuAuGe2", "space_group": "I-4m2", "property": "optical response and colour of a metal", "method": {"name": "r²SCAN", "program": "dft", "known_error": "In our tests on 21 metals, its reflectance near 633 nm missed the measured one by 4 percentage points in the median, but by 19 to 28 in copper, TiN and AuAl₂, and in an earlier test by 38 in VN."}, "notes": ["The spectrum is that of independent particles, without local fields or spin–orbit coupling. The free electrons' damping isn't calculated, but taken as 0.1 eV. The transitions between bands are smeared by 0.1 eV, and their lifetimes, which would smooth peaks and dips, are left out.", "A reflectance is a flat surface's at normal incidence, and the colour is that of its mirror reflection in daylight. They and ε are means over polarisations. The film is free-standing and has that mean ε, and the sunlight is AM1.5G. The sphere is far smaller than the wavelength, and a value for a range is a mean over photon energy. The dip is the lowest clear local minimum from 390 to 750 nm, and its place is only rough.", "r²SCAN puts the filled d bands of Cu and Au too high, so any transitions from them begin too low, in a true metal by some tenths of an eV.", "The lowest plasmon is taken as the first energy at which ε₁ rises through zero with an ε₂ under 2, or under 5 if that zero is sharp. The strongest peak of energy loss can lie far higher. Over 8 eV ε₁ often grazes zero, so the plasmon can be many eV wide, and another zero could have counted. Its energy hasn't been tested against measurement."], "structure": {"cell": {"a": 4.377, "c": 10.424}, "sites": [["Sr", "2a", 0, 0, 0], ["Cu", "2c", 0, 0.5, 0.25], ["Au", "2d", 0, 0.5, 0.75], ["Ge", "4e", 0, 0, 0.3786]], "relaxed_in": "r²SCAN", "starting_structure": "a calculated one from the Alexandria database"}, "values": {"unscreened_plasma_energy_of_free_electrons_eV": 5.68, "least_unscreened_plasma_energy_over_polarisations_eV": 5.11, "polarisation_of_plasmon_and_onset": "along c", "lowest_plasmon_eV": 13.77, "interband_onset_eV": null, "reflectance_percent": {"450 nm": 45, "550 nm": 44, "633 nm": 33, "650 nm": 33}, "permittivity_at_633_nm": {"ε1": 4.3, "ε2": 8.0}, "dip_in_reflectance": {"wavelength_nm": 660, "reflectance_percent": 33}, "interband_ε2": {"0.5 eV": 23, "0.75 eV": 18, "1 eV": 11, "1.25 eV": 9.0, "1.5 eV": 7.3, "2 eV": 8.2, "3 eV": 15, "5 eV": 6.9}, "colour_CIELAB": {"L*": 70, "a*": -4, "b*": -4, "C*": 6}, "sunlight_absorbed_by_an_opaque_piece_percent": 45, "daylight_through_a_10_nm_film_percent": 37, "width_of_hyperbolic_range_eV": 0.0, "absorption_of_a_small_sphere_in_water_um2_per_um3": {"400 to 700 nm": 16, "700 to 1350 nm": 11}, "mean_interband_ε2_from_800_to_2500_nm": 13}, "ground_state": {"method": "r²SCAN", "program": "dft", "energy_above_hull_meV_per_atom": 17, "magnetic_order": "none"}, "notes_on_the_results": {"notes": ["The free electrons' plasma energy is 5.68 eV (5.1 across c and 6.7 along c). The plasmon is given for light polarised along c, where the crystal conducts best. That polarisation's ε₁ first rises through zero at 1.91 eV, but with an ε₂ of 9.2 that is too damped to count as a plasmon. The lowest zero that is sharp, or has little loss, is the plasmon at 13.77 eV.", "Up to 8 eV, the mean ε₂ of the transitions between bands has a local peak of 15 at 3.0 eV. For light polarised along c, the ε₂ of the transitions between bands is already over 1 at 0.3 eV, the lowest energy that is looked at, so no onset is given. A clear window, in which it stays under 1 just above the plasmon, is looked for only where the plasmon lies under 5 eV.", "At 633 nm, by axis, ε is 6.0 + 6.8i across c and 0.75 + 11i along c. Depending on the polarisation, it reflects 29% across c and 42% along c, a contrast of 12 points by the unrounded values.", "Between 0.5 and 5 eV, a small sphere of it in water absorbs with its most prominent peak at 1.75 eV, where its cross-section for each volume is 20 μm² per μm³ and ε is −4.8 + 7.0i for the polarisation that absorbs most. By 5 eV that cross-section has risen further, to 69. The sphere's plasmon needs ε₁ near −3.5 and a small ε₂.", "From 2.13 eV to 3.30 eV, ε₁ is negative for one polarisation and positive for another, and that is the widest of several such stretches. But to count as hyperbolic it has to be larger in size than ε₂ in both, and no such range is 0.05 eV wide. Within that stretch it comes nearest at 2.64 eV, where ε is 9.7 + 11i across c and −3.0 + 11i along c."]}, "run_times": {"this_property": ["r²SCAN single point with independent-particle optics (5 atoms, 600 k-points, 74 bands, k·p interpolation between the k-points): 55 s on 4 vCPUs (AMD EPYC)."]}}